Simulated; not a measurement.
{"formula": "Zn2V3O8", "space_group": "R-3m", "property": "electric field gradients and quadrupole couplings", "method": {"name": "r²SCAN+U (U = 1 eV on V)", "program": "dft", "known_error": "In our tests on 74 crystals, none a known magnet or with a U, 83 quadrupole couplings lay typically 10% from the measured ones, but small ones can be far off, and in four salts with nearly degenerate d orbitals Fe's Mössbauer splittings were mostly 1.6 to 3 times too large."}, "notes": ["The gradients are for atoms at rest. Vzz is the tensor's principal value of largest size. A coupling is the size of eQVzz/h, for the isotope's tabulated quadrupole moment Q (Stone, IAEA, INDC(NDS)-0833, 2021). A site's number counts its element's sites in the structure's order.", "The gradients are those of the magnetic state, whose order, uneven filling of the orbitals or slight distortion can give a site a gradient or an asymmetry that the structure's symmetry forbids. Where it makes a site's atoms differ, the largest is given. An NQR line leaves out the hyperfine field of that order, which would split it.", "The remaining notes are on the crystal's structure and ground state.", "r²SCAN+U can choose the wrong magnetic order, or give one to a crystal that really has none.", "A U can give moments to a compound with one d electron that really has none, as it does the metal SrVO₃, and VO₂, whose ions really pair."], "caution": "The crystal's structure or ground state is in some doubt; see the notes after the results.", "values": {"sites": {"Zn": {"Vzz_1e21_V_per_m2": -0.3, "asymmetry": 0.0, "isotope": "67Zn", "quadrupole_coupling_size_MHz": 0.875, "highest_NQR_line_MHz": 0.262}, "V": {"Vzz_1e21_V_per_m2": -9.05, "asymmetry": 0.19, "Vzz_axis": "at 47° to its shortest bond (to O)", "isotope": "51V", "quadrupole_coupling_size_MHz": 11.4, "highest_NQR_line_MHz": 2.43}, "O1": {"Vzz_1e21_V_per_m2": 0.8, "asymmetry": 0.0, "isotope": "17O", "quadrupole_coupling_size_MHz": 0.492, "highest_NQR_line_MHz": 0.148}, "O2": {"Vzz_1e21_V_per_m2": -3.75, "asymmetry": 0.68, "isotope": "17O", "quadrupole_coupling_size_MHz": 2.32, "highest_NQR_line_MHz": 0.648}}}, "structure": {"cell": {"a": 5.85, "c": 14.28}, "sites": [["Zn", "6c", 0, 0, 0.3809], ["V", "9d", 0.5, 0, 0.5], ["O", "6c", 0, 0, 0.2434], ["O", "18h", 0.1561, 0.8439, 0.0989]], "relaxed_in": "r²SCAN+U (U = 1 eV on V)", "starting_structure": "a calculated one from the Alexandria database"}, "ground_state": {"method": "r²SCAN+U", "program": "dft", "energy_above_hull_meV_per_atom": 68, "magnetic_order": "antiferromagnetic"}, "notes_on_the_results": {"notes": ["By Löwdin's projections, V's d orbitals hold 3.16 electrons, and dxy + dx²−y² − (dxz + dyz)/2 − dz² is −0.40, with z along the axis of Vzz. These counts move charge from anions to cations, so they compare only between sites with like neighbours, and to about 0.03 electron. A positive imbalance makes Vzz more positive, but uneven p orbitals, which aren't counted, often outweigh it.", "The remaining notes are on the crystal's structure and ground state.", "Another structure of this formula, one from the Materials Project in space group P31c, lies 40 meV per atom below the crystal.", "The electrons with a U may settle in several states, and this is the lowest that a search found in this cell."]}, "run_times": {"this_property": ["r²SCAN+U single point with electric field gradients (26 atoms, 200 k-points, spin-polarised): 25 s on 16 vCPUs (AMD EPYC).", "r²SCAN+U single point (26 atoms, 200 k-points, spin-polarised): 24 s on 16 vCPUs (AMD EPYC).", "Together these used 13 vCPU-minutes."]}}